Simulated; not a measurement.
{"film": "amorphous InGaZnO₄ of low density (5.24 g/cm³)", "defect": "one added H", "method": "Plane-wave PAW DFT in VASP 6.6.1, with the potentials In_d, Ga_d_GW, Zn, O and H, at 450 eV, in a periodic amorphous cell of about 72 metal atoms, made self-consistent at the one k-point (¼, ¼, ¼). Each run begins with a rough one in PBEsol, which in a charged cell gives a BRMIX warning, as it starts from neutral atoms. Every run is a single point at a structure that r²SCAN relaxed in our DFT code, in a cell that a learned potential had quenched. A defect's structure is a minimum from a search about one site. It needn't be the lowest there, nor its charge the stable one. The cell has one defect for about 100 O, and a uniform background cancels any charge. Its O are matched to the perfect film's by the least movement, which also names any vacant site, and a distance from the defect is from the nearest of that site and its H. r²SCAN and LAK are meta-GGAs, and HSE06 is a screened hybrid. A shift is a core electron's binding energy, as XPS sees it, less its element's mean in the perfect cell. An initial-state shift has no hole, and is that of the depth of r²SCAN's 1s level, for the metals too. A shift with the hole comes from the cost in total energy of taking an electron from one atom's O 1s, In 3d, Ga 2p or Zn 2p shell and out of the cell, while the valence electrons relax, without spin, and the atoms and the other core electrons are held. That cost less the 1s level's depth is set against its mean over eight O, or two atoms of that metal, drawn at random from the perfect cell, and the difference is added to the initial-state shift. A defect's cell is aligned with the perfect one on the levels of the half of the atoms that lie furthest from the defect. The atoms described are any hydroxyl's O, the nearest metal to any H on metal and, where electrons are trapped, the nearby metal or pair of metals whose spheres gain most s electrons in r²SCAN. Beside an H, those must also match the metals that hold the electrons in our DFT code. If that leaves no O or no metal, the most changed one is added, which is that within 4 Å whose 1s level the defect moves most, up or down. In, Ga and Zn count as bonded to O within 2.65, 2.35 and 2.5 Å, and to H within 2.45, 2.2 and 2.25, and H to O within 1.3.", "film's_making": "The film is modelled by 8 cubic, periodic and stoichiometric cells of 168 atoms, with no surface and no hydrogen of their own. A learned potential cooled each from a melt, at 10 K/ps from 1,900 to 700 K, in a swollen box that it then released, which left it less dense, with wider voids. r²SCAN relaxed the cells to zero pressure, though a cube keeps a shear stress of about 1 GPa, and aged them: it put a vacancy (neutral, and +2) or a proton at each O, or a hydride beside each metal atom, relaxed, undid that and relaxed again, and kept any form that was over 0.04 eV lower with no O–O or metal–metal bond. A wider search can still find lower ones. A sputtered or ALD film isn't made so, and its structure may differ.", "known_errors": "An initial-state shift can have the wrong sign beside a defect: in our first 450 or so defects, r²SCAN's hole added 0.4 to 1.0 eV at a hydroxyl, and took 0.3 to 1.0 eV from a metal with trapped electrons, 0.2 ± 0.1 from a hydride's metal and 0.1 ± 0.2 from an O beside a vacancy. Beside a charged defect that was alone, with no free carriers, the shifts would be roughly 0.2 eV higher for each positive charge and lower for each negative one, which can be 100% of them, and that isn't added. The few drawn atoms leave the zero of the shifts with a hole unsure by about 0.04 eV, or 8% of a shift of 0.5 eV. In five defects' cells, a cutoff of 600 eV or four k-points moved r²SCAN's shifts by at most 0.01 eV, or 2% of their mean size. Between gases, such shifts were within about 5% of those of PySCF with all electrons, though each metal had only two or three gases. No larger cell was tried, and no second code has repeated a film.", "lab_check": "Against hydroxyls' measured O 1s shifts in eight crystalline hydroxides and oxyhydroxides, r²SCAN's were 14% (0.16 eV) off on average, mostly too small, which passes our bar of 25%. LAK's and HSE06's were 12% off. In amorphous InGaZnO₄, ZnGa₂O₄ and ZnAl₂O₄, seven separations of O 1s from a metal's line, less the same in that metal's own oxide, were 92% (0.23 eV) off in r²SCAN, which misses that bar, though the sources themselves scatter by 0.1 to 0.3 eV. The shifts of metal–metal bonds in GaSe and InSe had the right sign and were 33% too small, but are too few for a test. No shift at a vacancy or a hydride was checked.", "series": "XPS shifts: added H atoms in amorphous InGaZnO₄ of low density (5.24 g/cm³)", "cell": {"name": "cell 1, site 167", "atoms_with_no_defect": "In24 Ga24 Zn24 O96", "side_Å": 13.43, "film's_density_g/cm³": 5.24}, "charge": "−1", "hydrogen_is": "a hydroxyl", "atoms_within_4_Å_of_the_defect_or_described_below,_by_their_numbers_in_this_cell,_xyz_in_Å": "H 168: 0.00 0.00 0.00; O 159: 0.21 -0.32 -0.89; O 80: 1.28 -0.01 1.73; In 3: 2.50 0.01 -0.20; O 167: -1.29 1.97 1.23; In 19: -0.98 -2.15 -1.24; Zn 51: 0.09 1.24 2.47; O 158: -2.57 -0.98 -0.43; In 0: -0.62 0.79 -2.64; In 23: -2.90 1.06 0.13; O 99: 0.35 2.59 -2.12; O 73: -2.27 1.89 -1.74; O 154: -1.19 -1.18 -3.09; Ga 37: 1.81 -1.42 2.81; O 118: 0.08 -3.62 -0.34; O 91: 2.95 -2.39 -0.72; O 131: 1.25 -3.01 2.11; Zn 68: -3.13 -1.76 1.47; O 141: -1.72 -2.81 2.09", "about_this_form": ["Its H is bonded as at charge +1, and metals nearby trap the two further electrons. Except in Ga-rich films with no In, such forms nearly always lie over their site's form at +1 in HSE06, even with the Fermi level at the conduction edge.", "The film doesn't go back once this defect is undone, so its changes include a lasting rearrangement."], "atoms": [{"line": "O 1s of atom 159", "is": "a hydroxyl's O", "neighbours_(and_how_many_O_each_metal_has)": "In at 2.22 Å (5 O), In at 2.23 Å (6 O), In at 2.41 Å (3 O); H at 0.972 Å", "from_the_defect_Å": 0.97, "in_the_perfect_film": "In at 2.00 Å (5 O), In at 2.11 Å (6 O), In at 2.15 Å (5 O)", "moved_from_there_Å": 0.26, "initial-state_shift_in_r²SCAN_eV": 0.98, "of_which_the_change_from_the_perfect_film_eV": 1.18, "shift_with_the_hole_eV": {"r²SCAN": 1.47, "LAK": 1.62, "HSE06": 1.47}}, {"line": "In 3d of atom 3", "is": "a metal with a share of the trapped electrons", "neighbours": "O at 2.29, 2.41 and 2.50 Å; nearest metal Zn at 3.04 Å", "from_the_defect_Å": 2.51, "in_the_perfect_film": "O at 2.00, 2.06, 2.10, 2.28 and 2.33 Å; nearest metal Ga at 2.89 Å", "moved_from_there_Å": 1.85, "s_electrons_gained_in_r²SCAN": 0.4, "initial-state_shift_in_r²SCAN_eV": 0.16, "of_which_the_change_from_the_perfect_film_eV": -0.21, "shift_with_the_hole_eV": {"r²SCAN": -0.32, "LAK": -0.29, "HSE06": -0.39}}], "other_atoms_within_4_Å": {"columns": "the atom (and its neighbours), its distance from the defect in Å, its initial-state shift in r²SCAN, and the change in that from the perfect film, in eV", "rows": ["O 80 (InGaZn) 2.15 -0.10 -0.49", "O 167 (InGaZn) 2.66 0.47 0.01", "In 19 (5 O) 2.67 0.29 0.24", "Zn 51 (4 O) 2.77 0.41 -0.09", "O 158 (In2GaZn) 2.79 0.46 0.13", "In 0 (6 O) 2.82 0.04 0.32", "In 23 (5 O) 3.09 0.65 0.07", "O 99 (In3) 3.37 -0.59 0.15", "O 73 (In3Ga) 3.43 0.45 0.10", "O 154 (In2Ga) 3.52 0.10 0.23", "Ga 37 (4 O) 3.63 -0.16 -0.40", "O 118 (In2GaZn) 3.64 -0.05 -0.51", "O 91 (In3Zn, was In2Zn) 3.87 -0.24 -0.60", "O 131 (InGa2, was In2Ga2) 3.88 -0.39 -0.86", "Zn 68 (4 O) 3.88 0.47 -0.04", "O 141 (InGaZn) 3.90 -0.20 -0.21"]}, "initial-state_shifts_in_r²SCAN_of_the_cell's_95_O_other_than_a_hydroxyl's": {"mean_change_from_the_perfect_film_of_the_10_within_4_Å_eV": -0.2, "greatest_eV": {"here": 0.79, "at_the_same_sites_in_the_perfect_film": 0.74}, "number_over_+0.8_eV": {"here": 0, "at_the_same_sites_in_the_perfect_film": 0}}, "rough_addition_to_the_shifts_beside_the_defect_if_it_were_alone,_with_no_background_or_free_carriers,_as_a_point_charge_in_the_film's_calculated_static_permittivity_eV": -0.25, "mean_seconds_for_one_hole_on_16_vCPUs,_with_the_last_two_starting_from_r²SCAN's_orbitals": {"the start in PBEsol": 312, "r²SCAN": 450, "LAK": 625, "HSE06": 2792}, "run_times": ["r²SCAN ground state, with core levels and field gradients, in VASP, 2 runs (168 to 169 atoms): 692 to 1,159 s each on 16 vCPUs (AMD EPYC).", "single points with a core hole in r²SCAN, then LAK, then HSE06, in VASP, 2 runs (169 atoms): 3,969 to 4,394 s each on 16 vCPUs (Intel Xeon).", "LAK ground state, with core levels and field gradients, in VASP (169 atoms): 518 s on 16 vCPUs (Intel Xeon).", "HSE06 ground state, with core levels and field gradients, in VASP (169 atoms): 2,441 s on 16 vCPUs (Intel Xeon)."]}